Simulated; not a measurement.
{"formula": "Al2O3", "space_group": "Pna2_1", "property": "Seebeck coefficient against doping and temperature", "of": {"carriers": "electrons"}, "method": {"name": "Boltzmann equation at a constant relaxation time, on r²SCAN's bands with spin–orbit coupling", "program": "The DFT code and BoltzTraP2 26.3.1", "known_error": "In our only tests with gaps over 1 eV in r²SCAN, on three oxides and TiCoSb, whose gaps reach 2.2 eV, it fell short of all 14 measured coefficients, typically by a third. Our checks add no k-points between the lines that a note describes, so a value can occasionally be off by several times what they show, above all where many bands cross near an edge, as in a supercell."}, "notes": ["Each mass is that of one parabolic band with as many electrons and the same conductivity or Seebeck coefficient.", "The values without an axis are for grains of all orientations side by side.", "While one sign of carrier conducts, the coefficient depends on how the relaxation time changes with energy, and not on its length. The second set of values has scattering in proportion to the density of states, which in doped crystals missed measurements by more, nearly always falling short, and sometimes had the wrong sign.", "The highest power factor is sought among the dopings of 10¹⁷ to 10²¹ per cm³ that give the coefficient the carriers' own sign, and leave the Fermi level within 0.5 eV of the gap.", "Doping only moves the Fermi level in the static crystal's bands, which is crude at 10²¹ per cm³. Phonon drag and polarons are left out, and whether the crystal can be so doped or so heated isn't calculated.", "The remaining notes are on the crystal's structure and ground state.", "A real form can lie above another if it is made at high pressure or temperature. DFT can also misrank two forms, as r²SCAN puts rutile above anatase, and hcp Co above bcc.", "The gap in r²SCAN is typically 20 to 30% too narrow, by our tests."], "values": {"net_doping_per_cm3": [1e+18, 1e+19, 1e+20, 1e+21], "seebeck_coefficient_microvolt_per_K": {"300 K": [-373, -185, -55, null], "600 K": [-463, -268, -103, null], "900 K": [-516, -320, -142, null]}, "seebeck_coefficient_with_scattering_by_density_of_states_microvolt_per_K": {"300 K": [-328, -146, -35, null], "600 K": [-416, -224, -70, null], "900 K": [-467, -272, -101, null]}, "seebeck_coefficient_by_axis_microvolt_per_K": {"a": {"300 K": [-373, -185, -55, null], "600 K": [-463, -269, -103, null], "900 K": [-516, -320, -142, null]}, "b": {"300 K": [null, null, -55, null], "600 K": [null, -268, -103, null], "900 K": [-516, -320, -142, null]}, "c": {"300 K": [-372, null, -55, null], "600 K": [-463, null, -103, null], "900 K": [-516, -320, -141, null]}}, "conductivity_over_relaxation_time_1e18_per_ohm_m_s": {"300 K": [0.071, 0.7, 6.7, null], "600 K": [0.069, 0.69, 6.6, null], "900 K": [0.067, 0.67, 6.5, null]}, "conductivity_over_relaxation_time_by_axis_1e18_per_ohm_m_s": {"a": {"300 K": [0.072, 0.72, 6.8, null], "600 K": [0.07, 0.7, 6.8, null], "900 K": [0.069, 0.69, 6.6, null]}, "b": {"300 K": [null, null, 6.7, null], "600 K": [null, 0.69, 6.6, null], "900 K": [0.068, 0.67, 6.5, null]}, "c": {"300 K": [0.07, null, 6.6, null], "600 K": [0.068, null, 6.5, null], "900 K": [0.066, 0.66, 6.4, null]}}, "fermi_level_above_the_conduction_band_bottom_eV": {"300 K": [-0.05, 0.03, 0.19, null], "600 K": [-0.15, -0.02, 0.18, null], "900 K": [-0.27, -0.09, 0.16, null]}, "conductivity_mass_in_electron_masses": {"300 K": [0.4, 0.4, 0.42, null], "600 K": [0.41, 0.41, 0.43, null], "900 K": [0.42, 0.42, 0.43, null]}, "seebeck_mass_in_electron_masses": {"300 K": [0.39, 0.39, 0.4, null], "600 K": [0.39, 0.4, 0.4, null], "900 K": [0.4, 0.4, 0.4, null]}, "highest_power_factor_over_relaxation_time_1e10_W_per_m_K2_s": {"300 K": null, "600 K": 7.2, "900 K": 13}, "doping_at_that_power_factor_per_cm3": {"300 K": null, "600 K": 6e+19, "900 K": 1e+20}, "seebeck_coefficient_at_that_power_factor_microvolt_per_K": {"300 K": null, "600 K": -133, "900 K": -134}, "gap_of_these_bands_eV": 5.99}, "structure": {"cell": {"a": 4.837, "b": 8.312, "c": 8.937}, "sites": [["Al", "4a", 0.1732, 0.0305, 0], ["Al", "4a", 0.1837, 0.66, 0.0098], ["Al", "4a", 0.1861, 0.346, 0.7881], ["Al", "4a", 0.177, 0.3476, 0.2007], ["O", "4a", 0.0204, 0.8243, 0.1288], ["O", "4a", 0.0216, 0.4881, 0.6353], ["O", "4a", 0.0186, 0.1685, 0.1411], ["O", "4a", 0.1567, 0.6686, 0.3742], ["O", "4a", 0.157, 0.999, 0.4054], ["O", "4a", 0.1567, 0.3388, 0.3997]], "relaxed_in": "r²SCAN", "starting_structure": "a measured one from the Crystallography Open Database"}, "ground_state": {"method": "r²SCAN", "program": "dft", "energy_above_hull_meV_per_atom": 25, "magnetic_order": "none"}, "notes_on_the_results": {"notes": ["The bands have a gap of 5.99 eV, against a gap of 5.99 eV without spin–orbit coupling.", "Within 0.3 eV of their bottom, the conduction bands have minima at Γ (one valley).", "The sums count the calculated bands' states within 1.2 eV of the band edges, with BoltzTraP2's limit on the Fermi function's argument (fd._FD_XMAX) set to 60. For the second set, our script finds the mean squared velocity at each energy in bins of 0.005 meV, on up to eight randomly shifted k-meshes.", "BoltzTraP2 interpolated the bands from 246 k-points that symmetry leaves distinct, and misses further points near the edges by about 1 meV. The crystal's lattice planes lie up to 8.9 Å apart, so each k-point near a band edge was put on a line of 12 across the zone, at right angles to those planes. As a check, the sums were repeated with lines of half as many, and with a Fourier series that is smoother from one line to the next, each time with other random shifts. That changes the given tables of Seebeck coefficients and conductivities by 5% or less, with a coefficient's size taken as at least 86 μV/K and at most 500. Any that it changes by over 5%, or doesn't give, is null, as is an axis's coefficient wherever its conductivity is. So is any mass or power factor that rests on one, or itself changes by over 10%, or whose best doping isn't settled.", "A Seebeck coefficient is also null where the Fermi level would lie over 0.5 eV beyond the gap, which wasn't calculated.", "The remaining notes are on the crystal's structure and ground state.", "The crystal lies 25 meV per atom above another structure of this formula, a measured one (COD 2300448) in space group R-3c."]}, "run_times": {"this_property": ["r²SCAN+SOC single point with band energies, 4 runs (40 atoms, 24 k-points): from 44 s (bands at 28 k-points) to 3.7 min (bands at 170 k-points) on 16 vCPUs, summing to 6.4 min.", "BoltzTraP2, band interpolation and Boltzmann transport, 3 runs (40 atoms, 32 bands): from 34 s (176 irreducible k-points) to 35 s (246 irreducible k-points) on 4 vCPUs (AMD EPYC), summing to 1.7 min.", "BoltzTraP2, band interpolation and search for valleys (40 atoms, 32 bands, 82 irreducible k-points): 2 s on 4 vCPUs (AMD EPYC).", "Together these used 1.8 vCPU-hours."]}}